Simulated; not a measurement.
{"formula": "V6MoRh", "space_group": "Cmmm", "property": "plasma frequency and Fermi velocity", "method": {"name": "r²SCAN", "program": "The DFT code and BoltzTraP2 26.3.1", "known_error": "In our tests on 28 metals, its plasma frequencies missed the measured ones by 13% in the median and were mostly too high, most of all in the magnets Fe and FeSn, at 1.7 and 2.6 times the measured."}, "notes": ["BoltzTraP2 interpolated the bands from 808 irreducible k-points. The sums over the Fermi surface are at 300 K, without spin–orbit coupling. The plasma frequency is Drude's, unscreened. All electrons are taken to have one mean free path λ, which isn't calculated. Correlations that make electrons heavier are left out."], "structure": {"cell": {"a": 5.998, "b": 8.537, "c": 4.21}, "sites": [["V", "4e", 0.25, 0.25, 0], ["V", "4h", 0.2439, 0, 0.5], ["V", "4j", 0, 0.2508, 0.5], ["Mo", "2a", 0, 0, 0], ["Rh", "2b", 0.5, 0, 0]], "relaxed_in": "r²SCAN", "starting_structure": "a calculated one from the Alexandria database"}, "values": {"plasma_frequency_eV": 5.08, "rms_fermi_velocity_1e5_m_per_s": 4.2, "resistivity_times_mean_free_path_1e-16_ohm_m2": 8.81, "lowest_plasma_frequency_eV": 4.85, "highest_plasma_frequency_eV": 5.47, "resistivity_times_mean_free_path_along_best_axis_1e-16_ohm_m2": 8.1, "resistivity_times_mean_free_path_along_worst_axis_1e-16_ohm_m2": 9.63}, "ground_state": {"method": "r²SCAN", "program": "dft", "energy_above_hull_meV_per_atom": 7, "magnetic_order": "none"}, "notes_on_the_results": {"notes": ["The plasma frequency is 5.47 eV along a, 4.88 along b and 4.85 along c, with a root mean square of 5.08. On their own k-mesh, these sums have 0.75 states per eV and atom at the Fermi level.", "The resistivity times λ is 8.10 × 10⁻¹⁶ Ω m² along a, 8.85 along b and 9.63 along c, with a harmonic mean of 8.81."]}, "run_times": {"this_property": ["r²SCAN single point with band energies (8 atoms, 420 k-points, bands at 120 k-points): 18 s on 4 vCPUs (AMD EPYC).", "r²SCAN single point with band energies, 4 runs (8 atoms, 420 k-points): from 9 s (bands at 320 k-points) to 13 s (bands at 808 k-points) on 16 vCPUs (AMD EPYC), summing to 43 s.", "BoltzTraP2, band interpolation and Boltzmann transport, 3 runs (8 atoms): from 5 s (8 bands, 120 irreducible k-points) to 9 s (9 bands, 808 irreducible k-points) on 4 vCPUs (AMD EPYC), summing to 21 s.", "Together these used 14 vCPU-minutes."]}}